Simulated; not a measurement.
{"film": "amorphous InGaZnO₄ of low density (5.24 g/cm³)", "defect": "one N in place of an O", "series": "N atoms in place of O in amorphous InGaZnO₄ of low density (5.24 g/cm³), from site to site", "method": "Plane-wave PAW DFT in our DFT code, at the one k-point (¼, ¼, ¼) and at the film's own fixed lattice. r²SCAN found the structures, with the middle of a smooth cutoff at 330 eV in the searches and then at 540 eV. HSE06, DD-PBE0 and HISS are single points at those structures, at 510 eV. DD-PBE0 has 1/ε∞ = 0.307 of exact exchange, by the film's calculated ε∞, and HISS is a double range-separated hybrid. An even number of electrons was relaxed without spin, and then tested for a lower magnetic state in r²SCAN, but not in the hybrids. \"HSE06, relaxed\" is no single point, but has each structure converged again in HSE06. At each charge DFT relaxed starting structures about the site. Where a first round of those gave a form of the wanted sort, with an even number of electrons, a learned potential proposed more. The lowest form of that sort was taken, which needn't be the lowest in the cell. Where hops were searched, it then settled, step by step, into any lower minimum that it reaches with its charge kept, either over less than 0.2 eV or, if that minimum is no hop away, by a way no higher than its lowest hop. The film wasn't annealed about it. At −1 it's the ion N³⁻ at the chosen O's site, or within 2.5 Å of it. At 0 that N has one hole, and at +1 it's bonded to a neighbouring O, wherever the two then lie. A lone N with two holes, or one that is bonded to several O, wasn't searched. A single hole counts as trapped if two atoms have at least 0.45 of its spin in r²SCAN, by Hirshfeld's moments. r²SCAN tends to spread a hole, and to distort the film too little about it. It may find none where a hybrid would, and the hybrids' single points may bind one too weakly. That, or a missed form, would make the correlation energy U too low. A formation energy has the Fermi level at the same method's conduction edge, counts N from ½N₂ and O from ½O₂ at rest, and has Kumagai and Oba's correction for a charge's images. A level (q/q′) is the Fermi level at which those charges' lowest forms tie. Unless they say otherwise, levels are counted from the same method's conduction edge in the perfect cell, with its atoms at rest, so a positive one is in the band. The valence edge is that cell's highest filled level, and a level under it means that the holes would rather be in the band. Two charges' forms may lie at different places, and what is calculated from both then includes the energy of that move. The edges are from a 2×2×2 mesh through Γ. Electrons that spread over more than a quarter of the atoms are the band's, and give no value. Atoms' charges and spins, lengths and harmonic wavenumbers are r²SCAN's, the last with all but the defect's own atoms held. A free energy adds the ideal gases, those atoms' modes and an O₂'s spin states, less the chosen O's three modes for each O of the film that those atoms include or replace, and no other change in the film's vibrations or edges. To see whether the glass itself had relaxed, each of r²SCAN's forms was undone and relaxed, which can miss a gain. A form one hop away wasn't, and may include one. It's the end of a hop that was recorded, and others may end lower. In, Ga and Zn count as bonded to O, F or N within 2.65, 2.35 and 2.5 Å, and to Cl within 0.35 more. Two anions are bonded within 2.1 Å, or 2.3 with Cl. A metal's count of O leaves out an added O₂. Its bond to O is broken or made if it passes that length by 0.15 Å on both sides. Coordinates are in Å from the middle of the defect's anions, or from the O that has most of a lone hole, as are a form's distances to the chosen site and to other forms. The film's change leaves out any atom that is added or taken out, with its bonds.", "film's_making": "The film is modelled by 8 cubic, periodic and stoichiometric cells of 168 atoms, with no surface and no hydrogen of their own. A learned potential cooled each from a melt, at 10 K/ps from 1,900 to 700 K, in a swollen box that it then released, which left it less dense, with wider voids. r²SCAN relaxed the cells to zero pressure, though a cube keeps a shear stress of about 1 GPa, and aged them: it put a vacancy (neutral, and +2) or a proton at each O, or a hydride beside each metal atom, relaxed, undid that and relaxed again, and kept any form that was over 0.04 eV lower with no O–O or metal–metal bond. A wider search can still find lower ones. A sputtered or ALD film isn't made so, and its structure may differ.", "known_errors": "At 30 sites of ten such defects in three compositions, r²SCAN's search was repeated with up to twice the starts and other random shakes. Of their 55 forms, 51 kept their energy within 0.05 eV. The other four differed by 0.3 to 0.5 eV (20 to 35% of r²SCAN's mean gap), two each way, so a search can miss a lower form. In cells four times as large, relaxed again in r²SCAN at the lower cutoff and with no new search, 55 formation energies moved by 0.13 eV, and 39 levels by 0.12 (root mean squares; both about 9% of that gap). Those of charged added O, of two holes and of two trapped electrons moved by up to 0.5. At the same structures, 16 r²SCAN levels differed in VASP by 0.04 eV, and 47 formation energies by 0.08 (root mean squares; 3 and 6% of that gap). From each method's conduction edge, 27 two-electron levels of added O, and of N, F or Cl in an O's place, lay on average 0.60 eV higher in r²SCAN than in the RPA with G₀W₀'s edge, and 0.42 higher in HSE06 (20 and 14% of G₀W₀'s gap). DD-PBE0's and HISS's differed from the RPA's by 2 and 4% of it (root mean squares).", "lab_check": "No energy or level of this defect in an amorphous film was compared with a measurement, so those and their trends with composition are unchecked. In crystals, the enthalpies of making Zn₃N₂, GaN and InN from their metals' oxides and N₂, with O₂ given off, were compared with measured ones, at 298 K and with r²SCAN's harmonic modes. HSE06's were 8% too low (0.39 eV for each N; a root mean square), which misses our bar of 0.2 eV, DD-PBE0's 8%, r²SCAN's 6% and HISS's 3%. HSE06's changes between metals were off by 22% of the measured changes, within our bar of 50%. In crystalline ZnO, the (0/−1) level's depth under the conduction edge was compared with a measured optical threshold. HSE06's was 45% too shallow (0.95 eV), which misses our bar of 0.3 eV, r²SCAN's 72%, DD-PBE0's 30% and HISS's 27%, though a threshold can overstate a level's depth. There HSE06 puts most of the neutral form's hole on N, as is observed. The level's change between oxides is unchecked. HSE06's gap of amorphous InGaZnO₄ is 21% under measured ones, and DD-PBE0's and HISS's are 8 to 9% over.", "cell": {"atoms": "In24 Ga24 Zn24 O96", "side_Å": 13.43, "film's_density_g/cm³": 5.24}, "site": "cell 1, site 110 (InGaZn), an O that was chosen at random, apart from its cell's others", "that_O_in_the_perfect_film": {"its_metals_(and_how_many_O_each_has)": "Ga at 1.82 Å (4 O), Zn at 1.90 Å (4 O), In at 2.11 Å (4 O)", "Bader_charge_e": -1.32, "electron's_potential_energy_over_the_mean_at_O_eV": 0.11, "atoms_within_3.5_Å_of_it_xyz": "O 0.00 0.00 0.00; Ga 1.12 -0.87 1.14; Zn -1.06 -0.95 -1.27; In 0.03 1.96 0.77; O 2.47 0.43 1.42; O -1.54 2.54 -0.39; O 0.13 1.27 2.71; O 0.26 -1.65 2.53; O -2.94 -0.68 -0.51; Zn -2.84 1.24 0.18; O 0.07 -2.55 -1.80; O 2.11 -2.28 0.44; O -2.64 0.69 2.02; O 1.55 3.09 0.03; O -1.53 -0.59 -3.09"}, "cell's_gap_eV": {"r²SCAN": 1.5, "HSE06": 2.66, "DD-PBE0": 3.92, "HISS": 3.55, "HSE06, relaxed": 2.73}, "calculated_static_permittivity_in_the_correction": 10.0, "charges": [{"charge": "+1", "starting_structures": "42, of which 1 shared their charge with a band, or had no bond to hold it", "it_is": "N bonded to an O", "bonds": ["O–N at 1.528 Å"], "its_anions": [{"atom": "O", "its_metals_(and_how_many_O_each_has)": "In at 2.28 Å (6 O), In at 2.29 Å (5 O), Zn at 2.36 Å (5 O), In at 2.61 Å (4 O)", "Bader_charge_e": -0.89}, {"atom": "N", "its_metals_(and_how_many_O_each_has)": "Ga at 1.91 Å (3 O), Zn at 1.94 Å (2 O), In at 2.21 Å (4 O)", "Bader_charge_e": -0.94}], "from_the_chosen_site_Å": 1.29, "film's_change": {"furthest_move": "O by 1.50 Å", "move_over_0.5_Å": "3 O, 3 Zn and 1 In", "bonds_broken": "2 In–O and 1 Zn–O", "bonds_made": "1 In–O and 2 Zn–O"}, "atoms_within_3.5_Å_xyz": "O -0.64 0.05 0.42; N 0.64 -0.05 -0.42; In 0.94 2.09 0.01; Ga 2.10 -0.79 0.57; Zn -1.42 0.87 -1.65; Zn 0.40 -0.93 -2.13; In -0.17 -0.25 2.63; O 1.16 1.47 2.00; In -2.39 -1.42 0.40; O -2.17 -0.93 -1.61; O 1.39 -1.47 2.07; O -0.46 2.51 -1.43; O -1.64 -1.85 2.28", "its_own_atoms'_wavenumbers_cm⁻¹": [787, 674, 508, 415, 299, 257], "formation_energy_eV": {"r²SCAN": 5.99, "HSE06": 6.21, "DD-PBE0": 6.82, "HISS": 6.83, "HSE06, relaxed": 6.24}, "of_which_the_images'_correction_in_r²SCAN_eV": 0.13, "to_add_for_a_free_energy_eV": {"against": "1 bar of N₂ and 0.2 bar of O₂"}}, {"charge": "0", "starting_structures": "7, of which 1 shared their charge with a band, or had no bond to hold it", "its_anions": [{"atom": "N", "its_metals_(and_how_many_O_each_has)": "Ga at 1.88 Å (3 O), Zn at 1.90 Å (3 O), In at 2.16 Å (3 O)", "Bader_charge_e": -1.16, "spin": 0.78}], "atoms_with_at_least_0.1_of_the_hole's_spin": [{"atom": "N", "its_metals_(and_how_many_O_each_has)": "Ga at 1.88 Å (3 O), Zn at 1.90 Å (3 O), In at 2.16 Å (3 O)", "Bader_charge_e": -1.16, "spin": 0.78, "is_the_defect's_own_atom": true}], "from_the_chosen_site_Å": 0.07, "film's_change": {"furthest_move": "O by 0.11 Å"}, "atoms_within_3.5_Å_xyz": "N 0.00 0.00 0.00; Ga 1.18 -0.90 1.16; Zn -1.02 -0.94 -1.29; In 0.07 2.00 0.80; O 2.54 0.39 1.41; O -2.90 -0.66 -0.50; O 0.19 1.30 2.75; O -1.53 2.64 -0.31; Zn -2.78 1.26 0.20; O 0.33 -1.64 2.58; O 0.11 -2.58 -1.81; O 2.16 -2.31 0.45; O -2.56 0.69 2.03; O 1.61 3.10 0.07", "formation_energy_eV": {"r²SCAN": 4.57, "HSE06": 4.65, "DD-PBE0": 4.66, "HISS": 4.73, "HSE06, relaxed": 4.65}}, {"charge": "−1", "starting_structures": "25", "it_is": "a nitride ion", "its_anions": [{"atom": "N", "its_metals_(and_how_many_O_each_has)": "Zn at 1.84 Å (2 O), Ga at 1.87 Å (3 O), In at 2.13 Å (3 O), In at 2.27 Å (4 O)", "Bader_charge_e": -1.55}], "from_the_chosen_site_Å": 0.99, "film's_change": {"furthest_move": "Zn by 1.24 Å", "move_over_0.5_Å": "3 Zn and 2 O", "bonds_broken": "1 In–O and 2 Zn–O", "bonds_made": "3 Zn–O"}, "atoms_within_3.5_Å_xyz": "N 0.00 0.00 0.00; Zn -0.91 -0.79 -1.40; Ga 0.38 -1.17 1.41; In -0.99 1.64 0.93; In 2.06 0.95 -0.05; O 1.80 -0.05 2.03; O -0.72 0.86 2.86; O 1.31 -2.69 0.74; O -2.44 1.88 -0.51; O 1.71 1.89 -1.92; O 0.18 3.23 0.38; O -0.51 -2.76 -1.68; O 3.29 -0.69 -0.53; O -0.56 -2.08 2.67", "its_own_atoms'_wavenumbers_cm⁻¹": [746, 610, 430], "highest_filled_Kohn–Sham_level,_where_it's_over_the_valence_edge_and_lies_at_the_defect,_from_the_conduction_edge_eV": {"HSE06": -2.14, "DD-PBE0": -3.35, "HISS": -2.95, "HSE06, relaxed": -2.2}, "formation_energy_eV": {"r²SCAN": 4.04, "HSE06": 3.76, "DD-PBE0": 3.31, "HISS": 3.6, "HSE06, relaxed": 3.74}, "of_which_the_images'_correction_in_r²SCAN_eV": 0.12, "to_add_for_a_free_energy_eV": {"against": "1 bar of N₂ and 0.2 bar of O₂", "100 °C": -0.04}}], "between_the_charges'_forms_in_r²SCAN_Å": {"+1 and 0": 1.2, "+1 and −1": 2.2, "0 and −1": 1.0}, "levels_from_the_conduction_edge_eV": {"(+1/−1)": {"r²SCAN": -0.97, "HSE06": -1.23, "DD-PBE0": -1.76, "HISS": -1.61, "HSE06, relaxed": -1.25}, "(+1/0)": {"r²SCAN": -1.42, "HSE06": -1.56, "DD-PBE0": -2.16, "HISS": -2.1, "HSE06, relaxed": -1.59}, "(0/−1)": {"r²SCAN": -0.53, "HSE06": -0.89, "DD-PBE0": -1.35, "HISS": -1.13, "HSE06, relaxed": -0.91}}, "those_levels_over_the_valence_edge_eV": {"(+1/−1)": {"r²SCAN": 0.53, "HSE06": 1.44, "DD-PBE0": 2.16, "HISS": 1.94, "HSE06, relaxed": 1.48}, "(+1/0)": {"r²SCAN": 0.09, "HSE06": 1.1, "DD-PBE0": 1.76, "HISS": 1.45, "HSE06, relaxed": 1.14}, "(0/−1)": {"r²SCAN": 0.98, "HSE06": 1.78, "DD-PBE0": 2.56, "HISS": 2.42, "HSE06, relaxed": 1.82}}, "correlation_energy_U,_the_second_electron's_level_less_the_first's_eV": {"r²SCAN": 0.89, "HSE06": 0.68, "DD-PBE0": 0.8, "HISS": 0.97, "HSE06, relaxed": 0.68}, "stablest_of_these_charges_at_the_conduction_edge,_before_any_hop": {"r²SCAN": "−1", "HSE06": "−1", "DD-PBE0": "−1", "HISS": "−1", "HSE06, relaxed": "−1"}, "those_methods_agree_on_it": true, "formation_energy_of_this_site's_bare_vacancy,_before_any_settling_elsewhere,_by_charge_eV": {"+2": {"r²SCAN": 4.17, "HSE06": 4.46, "DD-PBE0": 5.59, "HISS": 5.48, "HSE06, relaxed": 4.52}, "0": {"r²SCAN": 3.66, "HSE06": 3.5, "DD-PBE0": 3.63, "HISS": 3.95, "HSE06, relaxed": 3.5}}, "energy_of_filling_it_from_½N₂,_with_electrons_at_the_conduction_edge_eV": {"from charge 0 to −1": {"r²SCAN": 0.39, "HSE06": 0.26, "DD-PBE0": -0.33, "HISS": -0.35, "HSE06, relaxed": 0.24}, "from charge +2 to −1": {"r²SCAN": -0.12, "HSE06": -0.7, "DD-PBE0": -2.28, "HISS": -1.87, "HSE06, relaxed": -0.79}}, "notes": ["At charge −1, the film doesn't go back once the defect is undone, but in r²SCAN stays 0.07 eV over where it began."], "note_on_the_runs": "A run of rough relaxations has up to four, with the time of all and the steps of the longest.", "run_times": ["rough r²SCAN relaxations of a search, in our DFT code, 41 runs (168 atoms): 101 to 5,338 s each on 4 vCPUs (AMD EPYC, Intel Xeon).", "relaxations with a learned potential, and not DFT, 2 runs (168 atoms): 3 to 9 s each on one shared H100.", "r²SCAN relaxation and single point, in our DFT code, 4 runs (168 atoms): 211 to 1,039 s each on 8 vCPUs (AMD EPYC, Intel Xeon).", "single points in HSE06, DD-PBE0, HISS, with the search for lower states, in our DFT code, 3 runs (168 atoms): 43 to 109 s each on one H100.", "HSE06 relaxation and single point, in our DFT code, 4 runs (168 atoms): 22 to 44 s each on one H100.", "r²SCAN force constants by finite differences, in our DFT code, 3 runs (168 atoms): 197 to 370 s each on 8 vCPUs (AMD EPYC).", "the molecule N₂ in each method, with its modes, in our DFT code (2 atoms): 323 s on 8 vCPUs (Intel Xeon).", "the molecule O₂ in each method, in our DFT code (2 atoms): 46 s on one H200.", "rough r²SCAN relaxations of a search, in our DFT code (168 atoms): 51 s on 8 vCPUs (AMD EPYC).", "r²SCAN relaxation and single point, in our DFT code (168 atoms): 16 s on one H200.", "single points in HSE06, DD-PBE0, HISS, with the search for lower states, in our DFT code (168 atoms): 54 s on one H200.", "single points in r²SCAN, HSE06, DD-PBE0, HISS, with the search for lower states, in our DFT code (168 atoms): 133 s on one H200.", "single points in HSE06, with the search for lower states, in our DFT code (168 atoms): 43 s on one H200."]}